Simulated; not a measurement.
{"title": "Selective deposition: a molecule's loss from a full layer of hexyne [3-hexyne] on wurtzite CoO(0001) with 5.7 bridging OH per nm² (a model of cobalt's native oxide), by H₂ [hydrogen]", "notation": "A star marks what is bound to the surface. Where an atom or a bond is called the face's, it may be the layer's.", "scope": "Only a few sorts of loss were searched, and “the by-product” is whatever leaves the layer. No other isomer of what leaves was searched.", "series": [{"series": "Selective deposition: a molecule's loss from a layer of hexyne [3-hexyne] on each surface, by H₂ [hydrogen]", "what_changes": "the surface"}, {"series": "Selective deposition: a molecule's loss from a layer of each inhibitor on wurtzite CoO(0001) with 5.7 bridging OH per nm² (a model of cobalt's native oxide), by H₂ [hydrogen]", "what_changes": "the inhibitor"}, {"series": "Selective deposition: a molecule's loss from a layer of hexyne [3-hexyne] on wurtzite CoO(0001) with 5.7 bridging OH per nm² (a model of cobalt's native oxide), by each co-reactant", "what_changes": "the co-reactant"}], "method": {"slab": "The slab was cut from the bulk crystal, with 3 bilayers, an OH across each pair of top Co, and H on half of its back's O, so that every Co is Co(II) with four bonds. The whole slab was relaxed, and its lowest bilayer then held. An anneal with a learned potential moved half of the OH to other pairs, which r²SCAN+rVV10 found lower. Its moments are opposed, in the lowest collinear order that a search found, and its lattice is kept hexagonal. It carries a layer of C₆H₁₁ from hexyne, held by C–O and C–Co bonds, in place of some of the face's H (hexyne + H* → C₆H₁₁*), with 4 in the cell, or 2.8 per nm². Learned potentials proposed that packing, and it's full by our own criterion. For each sort of loss up to three molecules were tried, from the half that the potential finds better held (or the nearest pairs, for a disulfide), and the easiest is given. A weaker one may go sooner, and the last ones later. For this record DFT relaxed all but the 40 held atoms of the slab's 184 (Co₄₈C₂₄H₅₆O₅₆), in a periodic cell of 12.74 by 12.74 Å at 120° (1.40 nm²) that is 27.5 Å high.", "dft": "Plane-wave PAW DFT in our DFT code, with a cutoff of 540 eV (around which the plane waves fade out), the Γ point alone, Gaussian smearing of 0.01 eV and a dipole correction. Each gas is one molecule in a box, at the same cutoff. Structures were converged on r²SCAN+rVV10's own forces, to 0.03 eV/Å unless a doubt says otherwise, by our optimiser, in which a learned potential only chooses the next point. Each energy is then a single point with a search for lower electronic states, magnetic ones included. That search keeps the slab's magnetic order. The values in HSE06-D3(BJ), optB88-vdW and rev-vdW-DF2 are such single points on r²SCAN+rVV10's structures, and not those methods' own minima or saddles. ωB97M-V was run only where r²SCAN+rVV10 gives the slab a gap of over 1.2 eV in all the states concerned.", "search_for_poses": "The bound state is the lowest unreacted one that the searches for reactions met, so only places near the reacting sites were tried.", "search_for_reactions": "The sorts of reaction were chosen by rule, from the molecule's groups and the face's sites. Each was searched with the potential PET-MAD (PET-MAD-S 1.6, learned from r²SCAN without spin), with D3(BJ) added, from many docked starts at a few sites of each kind, by climbing from half-made bonds and by driving them. DFT followed the likeliest paths of the likeliest sorts, going by their tops and by how firmly their products are held. A product is its own path's unless its outcome says otherwise, and a lower one may lie at another site. A saddle has a negative curvature in DFT, and was followed down on both sides. No barrier was searched for between the gas, the bound state and a path's own start. A lower path, or another reaction altogether, may exist.", "warnings": "The optimiser's points go through the program's interface for dynamics, which can warn of a trajectory's energy whenever the search jumps to an unrelated structure. A real change of electronic state at a given structure shows against its single point, and is then listed as a doubt.", "states": "All of these are r²SCAN+rVV10's, unless a key names another method. An atom's number is its place in the cell, and a bonded neighbour is any atom within about 1.3 times the sum of the covalent radii, which at a saddle can be a mere contact. Energies count from the surface before the step, with any arriving gas far away. An imaginary wavenumber is from DFT's curvature along a direction that the optimiser's model gave, so its size is a lower limit. Atoms' moments are Hirshfeld's. A slab's gap and edges are those of the whole thin slab at its k-points, surface states and underside included, so they aren't the material's own. Where a molecule has no bound empty level, its LUMO is a state of its box. The dipole is the whole cell's, and is positive where its positive end is on top. Lists of vibrations hold the other atoms still, and so can give a smaller imaginary one. Positions are those of the molecule and the atoms that hold it, with the vacuum along +z."}, "known_errors": ["This method's transition states missed our check against measurements: r²SCAN+rVV10 put 18 of 19, mostly of small molecules on silicon and metals, lower against the gas than experiments do, and was off by 0.38 eV on average (76% of their mean size, or 3.7 decades in a rate at 250 °C), and rev-vdW-DF2 by 0.30 eV (59%). A second check judged r²SCAN+rVV10's mean errors by pass marks that we fixed beforehand. Its measurements are mostly of small molecules, and its desorptions mostly of weakly bound ones, near 200 K. The 55 free-energy barriers to desorption from metals were 22% off, mostly too high, which passes, but is no better than guessing one value for all (rev-vdW-DF2 was 30% off, mostly too low, and misses). Without Au and Ag r²SCAN+rVV10's error is 32%, which would miss. The 31 on bare oxides and graphite were 18% off, which passes (rev-vdW-DF2 was 29% off, and misses). The 20 prefactors of desorption were 1.5 decades off, mostly too high, which only just passes, but is no better than guessing one value for all. The 16 free-energy barriers to a first reaction on metals were 26% off, mostly too low, which misses (rev-vdW-DF2 was 26% off, mostly too low, and misses). The 14 free-energy barriers to a layer's decomposition on metals were 51% off, mostly too high, which misses, and is no better than guessing one value for all (rev-vdW-DF2 was 50% off, and misses). The worst was four times too high, in a perfect layer that left its fragments no free site, and 3 more layers gave no value. The 10 chances that a precursor reacts at a collision were 4.2 decades off, too high in 8, which misses, and is no better than guessing one value for all (rev-vdW-DF2 was 4.0 decades off, too high in 8, and misses). About half of those references are our estimates from the dose that saturates a face, whereas the calculation is for its best site. The 12 chances that H₂ or CH₄ reacts at a collision with a metal were 1.6 decades off, too high in 12, which passes (rev-vdW-DF2 was 1.0 decades off, too high in 10, and passes). The 43 full layers' densities were 27% off, which misses. On metals the outcome was right for 42 of 43 molecules that react on heating, and 18 of 27 that leave whole, which misses. Another 5 of its slowest cases hadn't ended. No rate was checked for a precursor of Mo, Ru or Hf, on a native oxide, or for any precursor on a layer.", "Four cases with cobalt's spin, three of them on its oxide, were repeated in VASP as r²SCAN+rVV10 single points. Of their 14 energies, 12 agree within 0.03 eV (by 1% of their mean size, on average). The other two are 0.4 and 1.1 eV higher in VASP (32% and 24%), which kept another spin in the first, and probably another electronic state in the second. Two repeats on the metal didn't finish.", "Outside the rates, energies are electronic ones, extrapolated to no smearing, with no zero-point, thermal or entropy terms and no spin–orbit coupling. They hold for this slab and coverage, and the slab's size wasn't varied for this case.", "The layer is one small, perfect patch, and its neighbours' rearranging adds noise to every energy. A molecule beside a gap, a step or an earlier loss may go much sooner. One that has made further bonds to the face or to its neighbours, which this layer leaves out, may go much later.", "These are calculated steps on ideal slabs, and no forecast of whether or where a film grows, even where the methods agree. A rule that we built on such steps called 22 of 50 published cases of selective deposition rightly (44%), where always saying “no selectivity” gets 25.", "On the cobalt oxide, rev-vdW-DF2 and optB88-vdW nearly close the slab's gap (to 0.1 and 0.2 eV, against 0.9 in r²SCAN+rVV10 and 2.6 in HSE06-D3(BJ)), so their values there deserve less trust. For two layers' loss by heat they put the products 0.4 to 1.1 eV (18 to 36%) below r²SCAN+rVV10's, where HSE06-D3(BJ) put them 0.3 eV above."], "doubts": ["A real native oxide is disordered, has the metal beneath it, and is closer to Co(OH)₂ and rock-salt CoO, whose Co has six bonds. Wurtzite stands in for those because a rock-salt slab had several orbital states within about 0.1 eV, between which repeated runs differed. No Hubbard U is applied to Co.", "The C₆H₁₂O that leaves is the enol. The ketone wasn't searched, and may leave sooner."], "binding": {"value": {"quantity": "adsorption energy, which is negative where it binds. With its sign turned it's the barrier to desorption, if none lies in the way of adsorption", "eV": {"r²SCAN+rVV10": -0.04, "HSE06-D3(BJ)": -0.06, "optB88-vdW": -0.08, "rev-vdW-DF2": -0.06}, "agreement": "The slab's 4 methods with dispersion agree on the sign, and span 0.04 eV, about a value near zero."}, "held_by": "no bond or hydrogen bond, going by distances", "shortest_distances_Å": {"its H to the face's H": 2.51}, "states": {"the surface alone": {"bonded_neighbours_Å": {"H130": "C122 1.09", "H141": "C135 1.09"}, "bader_charges_e": {"H130": 0.01, "H141": -0.03}, "moments_muB": {"cell": 0.0, "Co85": -2.58, "Co88": 2.57, "Co87": -2.55, "Co93": 2.54}, "gap_eV": {"r²SCAN+rVV10": 0.96, "HSE06-D3(BJ)": 2.6}, "band_edges_from_the_vacuum_eV": {"r²SCAN+rVV10": {"highest_filled": -3.99, "lowest_empty": -3.02}, "HSE06-D3(BJ)": {"highest_filled": -5.03, "lowest_empty": -2.43}}, "dipole_e_Å": -0.55}, "the free molecule": {"bonded_neighbours_Å": {"H185": "H186 0.74", "H186": "H185 0.74"}, "bader_charges_e": {"H185": 0.0, "H186": 0.0}, "homo_lumo_gap_eV": {"r²SCAN+rVV10": 10.91, "HSE06-D3(BJ)": 11.49}}, "the bound molecule": {"bonded_neighbours_Å": {"H130": "C122 1.09", "H141": "C135 1.09", "H185": "H186 0.74", "H186": "H185 0.74"}, "bader_charges_e": {"H130": 0.01, "H141": -0.03, "H185": 0.0, "H186": 0.0, "sum over the atoms from the gas": 0.0}, "moments_muB": {"cell": 0.0, "Co85": -2.58, "Co88": 2.57, "Co87": -2.55, "Co93": 2.54}, "gap_eV": {"r²SCAN+rVV10": 0.96, "HSE06-D3(BJ)": 2.59}, "dipole_e_Å": -0.55}}, "vibrations": {"method": "r²SCAN+rVV10, harmonic, with imaginary wavenumbers written as negative", "moving_atoms": "H2", "zero_point_energy_less_the_reactants_eV": 0.02, "wavenumbers_per_cm": [4408, 153, 122, 55, 11, -47]}, "positions_Å": "C122 6.39 6.20 16.29; H130 5.42 6.69 16.44; C135 1.20 8.21 17.00; H141 2.17 8.34 17.49; H185 4.49 7.51 19.23; H186 4.22 7.36 18.56"}, "reactions": [{"sort": "the group's replacement by the co-reactant", "equation": "C₆H₁₁O* + H₂ → C₆H₁₂O + H*", "reacting_bonds": {"where_the_path's_search_began": "at a Co atom bonded to four O, for the first molecule that was tried", "bonds_to_form": ["H186–O116", "H185–Co96"], "bonds_to_break": ["H185–H186"], "bonds_free_to_break_or_stay": ["C137–Co92", "O116–Co96"]}, "outcome": "One saddle was found on the path. The product has a lower form, which a learned potential found and DFT relaxed, and the way to it wasn't calculated. DFT relaxed another start at this site to a minimum with the by-product still adsorbed, and that gives the products on the surface. This path wasn't joined to it.", "values": [{"quantity": "barrier, from the bound molecule to the highest saddle", "eV": {"r²SCAN+rVV10": 0.93, "HSE06-D3(BJ)": 0.98, "optB88-vdW": 1.05, "rev-vdW-DF2": 0.98}, "agreement": "The slab's 4 methods with dispersion span 0.12 eV, or 13% of r²SCAN+rVV10's value."}, {"quantity": "energy of the highest saddle, from the reactants apart", "eV": {"r²SCAN+rVV10": 0.9, "HSE06-D3(BJ)": 0.92, "optB88-vdW": 0.97, "rev-vdW-DF2": 0.92}, "agreement": "The slab's 4 methods with dispersion agree on the sign, and span 0.07 eV, or 8% of r²SCAN+rVV10's value."}, {"quantity": "reaction energy with all the products on the surface, from the reactants apart", "eV": {"r²SCAN+rVV10": 0.34, "HSE06-D3(BJ)": 0.23, "optB88-vdW": 0.3, "rev-vdW-DF2": 0.29}, "agreement": "The slab's 4 methods with dispersion agree on the sign, and span 0.11 eV, or 32% of r²SCAN+rVV10's value."}, {"quantity": "reaction energy with the by-product in the gas, from the reactants apart", "eV": {"r²SCAN+rVV10": 1.87, "HSE06-D3(BJ)": 1.82, "optB88-vdW": 1.84, "rev-vdW-DF2": 1.5}, "agreement": "The slab's 4 methods with dispersion agree on the sign, and span 0.37 eV, or 20% of r²SCAN+rVV10's value."}, {"quantity": "the same, with the product in its settled form", "eV": {"r²SCAN+rVV10": 1.58, "HSE06-D3(BJ)": 1.46, "optB88-vdW": 1.44, "rev-vdW-DF2": 1.08}, "agreement": "The slab's 4 methods with dispersion agree on the sign, and span 0.50 eV, or 32% of r²SCAN+rVV10's value."}, {"quantity": "desorption energy of the by-product, which includes the surface's relaxation afterwards, with no barrier searched for", "eV": {"r²SCAN+rVV10": 1.54, "HSE06-D3(BJ)": 1.59, "optB88-vdW": 1.54, "rev-vdW-DF2": 1.21}, "agreement": "The slab's 4 methods with dispersion agree on the sign, and span 0.38 eV, or 25% of r²SCAN+rVV10's value."}], "states": [{"state": "the path's start", "is": "a minimum", "energy_eV": -0.04, "lengths_Å": {"H186–O116": 4.79, "H185–Co96": 6.93, "H185–H186": 0.74, "C137–Co92": 2.16, "O116–Co96": 1.97}, "bonded_neighbours_Å": {"Co92": "O73 1.93, O72 1.96, O76 1.96, C137 2.16", "Co96": "O76 1.96, O80 1.96, O77 1.97, O116 1.97", "O116": "C138 1.30, Co96 1.97", "C137": "H134 1.10, C138 1.41, C136 1.52, Co92 2.16", "H185": "H186 0.74", "H186": "H185 0.74"}, "bader_charges_e": {"Co92": 1.18, "Co96": 1.3, "O116": -1.26, "C137": -0.22, "H185": 0.0, "H186": 0.0, "sum over the atoms from the gas": 0.0}, "moments_muB": {"cell": 0.0, "Co85": -2.58, "Co88": 2.57, "Co87": -2.55, "Co93": 2.54}, "gap_eV": {"r²SCAN+rVV10": 0.96, "HSE06-D3(BJ)": 2.59}, "dipole_e_Å": -0.55}, {"state": "the saddle", "is": "a saddle", "energy_eV": 0.9, "lengths_Å": {"H186–O116": 1.22, "H185–Co96": 1.68, "H185–H186": 1.01, "C137–Co92": 2.32, "O116–Co96": 2.92}, "angles_deg": {"H185–H186–O116": 175, "Co96–O116–H186": 33, "H186–H185–Co96": 93, "O116–Co96–H185": 50}, "imaginary_wavenumber_per_cm": 582, "bonded_neighbours_Å": {"Co92": "O73 1.90, O72 1.94, O76 1.95, C137 2.32", "Co96": "H185 1.68, O80 1.94, O77 1.96, O76 1.98", "O116": "H186 1.22, C138 1.34, Co93 2.12", "C137": "H134 1.10, C138 1.37, C136 1.50, Co92 2.32", "H185": "Co96 1.68", "H186": "O116 1.22"}, "bader_charges_e": {"Co92": 1.2, "Co96": 1.18, "O116": -1.21, "C137": -0.18, "H185": -0.41, "H186": 0.42}, "moments_muB": {"cell": 0.0, "Co93": 2.58, "Co85": -2.58, "Co88": 2.57, "Co94": -2.54}, "gap_eV": {"r²SCAN+rVV10": 0.95, "HSE06-D3(BJ)": 2.62}, "dipole_e_Å": -0.47, "other_bonds_since_the_reactants": "Co93–O116 formed"}, {"state": "the path's end", "is": "a minimum", "energy_eV": 0.87, "lengths_Å": {"H186–O116": 1.06, "H185–Co96": 1.64, "H185–H186": 1.24, "C137–Co92": 2.37, "O116–Co96": 3.02}, "bonded_neighbours_Å": {"Co92": "O73 1.90, O72 1.93, O76 1.94", "Co96": "H185 1.64, O80 1.95, O77 1.97, O76 1.99", "O116": "H186 1.06, C138 1.35", "C137": "H134 1.10, C138 1.36, C136 1.50", "H185": "Co96 1.64", "H186": "O116 1.06"}, "bader_charges_e": {"Co92": 1.2, "Co96": 1.14, "O116": -1.22, "C137": -0.16, "H185": -0.46, "H186": 0.54}, "moments_muB": {"cell": 0.0, "Co93": 2.58, "Co85": -2.58, "Co88": 2.57, "Co87": -2.54}, "gap_eV": {"r²SCAN+rVV10": 0.95, "HSE06-D3(BJ)": 2.61}, "dipole_e_Å": -0.47}, {"state": "the surface after the step", "is": "a minimum", "lengths_Å": {"H185–Co96": 1.6}, "bonded_neighbours_Å": {"Co92": "O72 1.84, O76 1.87, O73 1.87", "Co96": "H185 1.60, O77 1.98, O80 1.99, O76 2.01", "H185": "Co96 1.60"}, "bader_charges_e": {"Co92": 1.14, "Co96": 1.09, "H185": -0.44}, "moments_muB": {"cell": 0.0, "Co88": 2.6, "Co85": -2.59, "Co87": -2.55, "Co93": 2.54}, "gap_eV": {"r²SCAN+rVV10": 0.98, "HSE06-D3(BJ)": 2.62}, "band_edges_from_the_vacuum_eV": {"r²SCAN+rVV10": {"highest_filled": -4.18, "lowest_empty": -3.21}, "HSE06-D3(BJ)": {"highest_filled": -5.27, "lowest_empty": -2.65}}, "dipole_e_Å": -0.72}, {"state": "the leaving gas", "is": "a molecule of C₆H₁₂O", "lengths_Å": {"H186–O116": 0.96}, "bonded_neighbours_Å": {"O116": "H186 0.96, C138 1.37", "C137": "H134 1.08, C138 1.34, C136 1.50", "H186": "O116 0.96"}, "bader_charges_e": {"O116": -1.15, "C137": -0.02, "H186": 0.57}, "homo_lumo_gap_eV": {"r²SCAN+rVV10": 5.05, "HSE06-D3(BJ)": 5.33}}, {"state": "the settled product", "bonded_neighbours_Å": {"Co92": "H185 1.77, O73 1.91, O76 1.91, O72 1.96", "Co96": "H185 1.76, O76 1.95, O77 1.97, O80 2.00", "H185": "Co96 1.76, Co92 1.77"}, "bader_charges_e": {"Co92": 1.14, "Co96": 1.14, "H185": -0.45}, "moments_muB": {"cell": 0.0, "Co85": -2.57, "Co88": 2.57, "Co87": -2.56, "Co93": 2.55}, "gap_eV": {"r²SCAN+rVV10": 0.97, "HSE06-D3(BJ)": 2.65}, "dipole_e_Å": -0.63}, {"state": "the products together on the surface", "bonded_neighbours_Å": {"Co92": "O76 1.92, O72 1.93, O73 1.95, O116 2.02", "Co96": "H185 1.59, O80 1.99, O77 1.99, O76 2.01", "O116": "H186 1.03, C138 1.39, Co92 2.02", "C137": "H134 1.09, C138 1.33, C136 1.49", "H185": "Co96 1.59", "H186": "O116 1.03"}, "bader_charges_e": {"Co92": 1.28, "Co96": 1.09, "O116": -1.26, "C137": -0.01, "H185": -0.43, "H186": 0.65}, "moments_muB": {"cell": 0.0, "Co88": 2.59, "Co85": -2.59, "Co87": -2.55, "Co86": 2.54}, "gap_eV": {"r²SCAN+rVV10": 0.98, "HSE06-D3(BJ)": 2.64}, "dipole_e_Å": -0.53}], "vibrations_at_its_top": {"method": "r²SCAN+rVV10, harmonic, with imaginary wavenumbers written as negative", "moving_atoms": "C6H13O", "zero_point_energy_less_the_reactants_eV": 0.1, "wavenumbers_per_cm": [3120, 3100, 3099, 3094, 3092, 3069, 3062, 3058, 3023, 3023, 3005, 1636, 1564, 1539, 1501, 1491, 1484, 1477, 1473, 1469, 1397, 1389, 1375, 1332, 1326, 1288, 1278, 1264, 1223, 1148, 1093, 1080, 1060, 1040, 989, 974, 937, 831, 802, 775, 753, 679, 571, 523, 514, 441, 355, 292, 254, 247, 223, 202, 159, 146, 123, 104, 94, 73, 63, -544]}, "positions_Å": {"the surface after the step": "O72 -0.12 9.03 12.37; O73 1.66 11.65 12.02; O76 3.25 9.18 12.20; O77 4.74 12.12 12.35; O80 6.33 9.31 12.32; Co92 1.53 9.84 12.48; Co96 4.73 10.26 13.02; H185 4.65 10.37 14.61"}}], "other_sorts_that_were_searched": [{"sort": "the group's removal with the co-reactant", "equation": "C₆H₁₁* + H₂ → C₆H₁₂ + H*", "outcome": "The potential ranked it behind those above, so DFT didn't follow it."}], "run_times": ["r²SCAN+rVV10 relaxation in our DFT code, with the learned potential PET-MAD, given Zn for Co, choosing the steps, 11 runs (167 to 186 atoms): 550 to 1,655 s each on 16 vCPUs (AMD EPYC, Intel Xeon).", "r²SCAN+rVV10 single point in our DFT code, with a search for lower electronic states, 19 runs (167 to 186 atoms): 372 to 1,535 s each on 16 vCPUs (AMD EPYC, Intel Xeon).", "r²SCAN+rVV10 relaxation of a molecule in our DFT code, with the learned potential PET-MAD choosing the steps, 3 runs (2 to 19 atoms): 13 to 70 s each on 8 vCPUs (AMD EPYC, Intel Xeon).", "r²SCAN+rVV10 single point of a molecule in our DFT code, with a search for lower electronic states, 3 runs (2 to 19 atoms): 18 to 57 s each on 8 vCPUs (AMD EPYC).", "search for the step's paths with the learned potential PET-MAD and D3(BJ), 2 runs (186 atoms): 3,001 to 9,176 s each on 32 vCPUs (AMD EPYC, Intel Xeon).", "r²SCAN+rVV10 search for saddles and their ends in our DFT code, with the learned potential PET-MAD, given Zn for Co, choosing the steps, 2 runs (186 atoms): 5,214 to 42,553 s each on 16 vCPUs (Intel Xeon).", "anneals by molecular dynamics, and relaxations with a learned potential, and not DFT, 2 runs (167 atoms): 20 to 68 s each on one shared H100.", "rev-vdW-DF2 single point in our DFT code, with a search for lower electronic states, 5 runs (167 to 186 atoms): 147 to 274 s each on 16 vCPUs (AMD EPYC, Intel Xeon).", "optB88-vdW single point in our DFT code, with a search for lower electronic states, 5 runs (167 to 186 atoms): 169 to 1,066 s each on 16 vCPUs (AMD EPYC, Intel Xeon).", "HSE06-D3(BJ) single point in our DFT code, with a search for lower electronic states, 5 runs (167 to 186 atoms): 1,532 to 4,861 s each on 16 vCPUs (AMD EPYC, Intel Xeon).", "rev-vdW-DF2 single point of a molecule in our DFT code, with a search for lower electronic states, 3 runs (2 to 19 atoms): 10 to 62 s each on 8 vCPUs (AMD EPYC, Intel Xeon).", "optB88-vdW single point of a molecule in our DFT code, with a search for lower electronic states, 3 runs (2 to 19 atoms): 10 to 67 s each on 8 vCPUs (AMD EPYC, Intel Xeon).", "HSE06-D3(BJ) single point of a molecule in our DFT code, with a search for lower electronic states, 2 runs (2 to 19 atoms): 9 to 86 s each on 8 vCPUs (AMD EPYC, Intel Xeon).", "rev-vdW-DF2 single points on 5 structures in our DFT code, with a search for lower electronic states (186 atoms): 2,624 s on 16 vCPUs (Intel Xeon).", "optB88-vdW single points on 5 structures in our DFT code, with a search for lower electronic states (186 atoms): 2,044 s on 16 vCPUs (Intel Xeon).", "HSE06-D3(BJ) single points on 5 structures in our DFT code, with a search for lower electronic states (186 atoms): 15,839 s on 16 vCPUs (Intel Xeon).", "HSE06-D3(BJ) single point of a molecule in our DFT code, with a search for lower electronic states (19 atoms): 49 s on 16 vCPUs (Intel Xeon).", "rev-vdW-DF2 single points on 4 structures in our DFT code, with a search for lower electronic states (186 atoms): 764 s on 16 vCPUs (AMD EPYC).", "optB88-vdW single points on 4 structures in our DFT code, with a search for lower electronic states (186 atoms): 1,334 s on 16 vCPUs (Intel Xeon).", "HSE06-D3(BJ) single points on 4 structures in our DFT code, with a search for lower electronic states (186 atoms): 7,700 s on 16 vCPUs (AMD EPYC).", "r²SCAN+rVV10 force constants by finite differences in our DFT code, 12 runs (167 to 186 atoms): 830 to 3,841 s each on 16 vCPUs (AMD EPYC, Intel Xeon).", "r²SCAN+rVV10 force constants by finite differences in our DFT code, 2 runs (2 to 19 atoms): 25 to 982 s each on 8 vCPUs (AMD EPYC, Intel Xeon)."]}